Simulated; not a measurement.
{"material": "amorphous SiO₂/largely crystalline HfO₂ with an oxide layer of 75% Na and 25% Ti", "family": "dipole layers between amorphous silica and largely crystalline hafnia", "design": {"dopant": "Ti", "codopant": "Na", "share": 75}, "added_cations_1e14_per_cm2": {"Na": 5.44, "Ti": 1.81}, "method": "Learned potentials made this structure. NEP89 quenched the two films, and PET-MAD relaxed them, and then, with every mass set to 25 u, melted the middle of the stack at 5000 K, held it at 3200 K for 4.5 ps, cooled it to 1400 K in 9 ps and then to 100 K, and relaxed it. r²SCAN in our DFT code at 500 eV (PAW, Γ point, dipole correction) then relaxed it for up to 12 steps, towards 0.12 eV/Å. Atoms tagged 0 stayed where the potentials put them, and those tagged 2 moved as one body. The undoped stacks' and crystalline oxides' values were calculated beforehand in our DFT code, with the same PAW files. A threshold shift is the vacuum step of a blank, which is the same stack with a layer of HfO₂, less this stack's.", "check_against_measurements": {"summary": "This method missed its check against measured shifts twice. At first, against the stack with no layer, only three of La, Al, Y, Mg and Sc had the right sign, where four were asked. The blank was brought in after that, and Ti, Ta, Sr and three lanthanides were tried, the last with Y standing in for them in the melt. Differences between layers were then 0.32 V off (root mean square), where 0.25 was allowed and predicting no change gives 0.44. Against the blank, ten of the 11 shifts were too negative, and two of the three measured as positive weren't reproduced. The most negative shift was about twice the largest reported for it, and for the four new elements with negative measured shifts, differences were no better than predicting none. So the check supports a large change's direction, and not its size. Most measured doses are unknown, and two values are inferred from abstracts. The other elements, and the gap, thickness and energy, are unchecked.", "properties": {"threshold shift": {"bar": "missed, with differences between layers 0.32 V off, where 0.25 was allowed and predicting no change gives 0.44, and two of three measured positive shifts not reproduced", "least_change_taken_as_resolved": "0.75 V"}}}, "limits": "There is no silicon channel, gate metal or fixed charge, and the layer was put at the interface by hand. The potentials have no explicit long-range electrostatics. PET-MAD's energies favour large dipoles more than r²SCAN's do, so it probably exaggerates differences between layers. The slab's free faces can set its gap. The melt's height is fixed by an assumed volume for each oxide, which the added thickness mostly repeats.", "zero_of_the_shifts": "The blank only adds HfO₂ to HfO₂, which should shift nothing, yet its vacuum step lies 0.26 ± 0.05 V from that of the stack with no layer, for an unknown cause. So the zero of these shifts is unsure by about that much, and those from the blank were mostly more negative than the measured ones.", "cells": 128, "threshold_shift_V": {"mean": -1.309, "standard_error": 0.075}, "added_thickness_angstrom": {"mean": 1.765, "standard_error": 0.028}, "slab_gap_r2SCAN_plus_HSE06_opening_eV": {"mean": 4.389, "standard_error": 0.094}, "energy_per_cation_from_crystalline_oxide_eV": {"mean": -1.028, "standard_error": 0.032}, "single_cells_shifts_V": [0.34, -3.05, -1.75, -1.34, -1.87, -1.58, -2.52, -2.11, -1.62, -0.75, -2.5, -1.94, -2.37, -2.37, 0.02, -2.41, -1.96, -0.58, -0.62, -1.57, -2.45, -1.2, 0.01, -0.79, -2.58, -1.64, -1.63, -0.21, -1.56, -0.25, -2.02, -1.83, -1.76, -1.75, 0.24, -1.35, -1.97, 0.18, -1.55, -2.27, -0.84, -1.9, -0.88, -0.68, -0.51, -1.48, -0.51, -1.22, -2.61, -0.21, -1.38, -0.82, -0.32, -0.63, -1.72, -0.79, -0.85, -1.37, -0.55, -2.19, 0.01, -0.53, -0.2, -1.99, -1.48, -1.52, -1.75, -1.39, -1.1, -0.64, -1.76, -0.84, 0.22, -1.09, -1.95, -2.71, -0.87, -1.19, -0.97, -1.49, 1.05, -0.84, -1.77, -1.92, -1.56, -1.97, -0.95, -0.51, -1.24, -1.24, -1.16, -0.81, -1.42, -2.45, -2.02, -1.24, -3.27, -2.26, -1.31, -0.22, -1.47, -1.52, -0.21, -0.2, -2.02, -0.55, -1.12, -1.6, -2.66, -1.67, -1.26, -1.9, -3.4, -2.07, -1.53, -1.44, -0.0, -1.27, -1.8, -0.23, -2.21, 0.41, -0.08, -1.14, -2.45, -2.52, -0.49, -0.49], "report": "Means over 128 cells, each ± its standard error. Learned potentials melted, quenched and relaxed them, and r²SCAN relaxed their middles further.\nThreshold shift from the blank: −1.31 ± 0.07 V. Single cells scatter by 0.85 V, with quartiles of −1.91, −1.38 and −0.67 V.\nThat is a dipole of −0.48 ± 0.03 D for each added cation, counted positive where the hafnia's side is positive.\nFrom the stack with no layer, the shift would be −1.04 ± 0.08 V. The check against measurements didn't settle which zero is better.\nFormal ionic charges on the same atoms, with no electronic screening, would give −2.41 ± 0.27 V from the blank.\nIn 4 of the cells, HSE06 at fixed atoms moves the shift by −0.05 ± 0.01 V. That isn't included.\nNo measured shift was compared for Na.\nMeasured with Ti alone, in other stacks: about +0.25 V for 1 nm of its oxide (Maeng et al., Applied Physics Letters 96, 082905, 2010).\nNa: effective coordination number 4.1, with Na–O bonds of 2.37 Å. Of its oxygens, 58% also bind Si and 52% Hf. Its depths have a standard deviation of 2.4 Å.\nTi: effective coordination number 4.2, with Ti–O bonds of 1.86 Å. Of its oxygens, 36% also bind Si and 61% Hf. Its depths have a standard deviation of 1.4 Å.\nAgainst the stack with no layer, Si–O–Si bridges change by −0.8 ± 0.2 a cell, and oxygens on just one Si by +1.8 ± 0.3. Against the blank, whose HfO₂ itself opens about two bridges, they change by +1.3 ± 0.2 and −2.3 ± 0.3.\nThickness added to the stack with no layer: +1.77 ± 0.03 Å. The melt was held 1.79 Å taller, by an assumed 24.7 Å³ for each added cation with its oxygen, so this thickness mostly repeats an input.\nGap of the whole slab: 4.39 ± 0.09 eV, against 5.09 in the blank. It is r²SCAN's mean of 3.21 eV, plus the 1.18 eV that HSE06 adds in 4 of the cells.\nIn r²SCAN the highest filled state lies 94% on O, with 35% in the two unmelted outer layers. In r²SCAN the lowest empty state lies 60% on Ti, 29% on O, 5% on Si, with 14% in the two unmelted outer layers. A state's shares are as our DFT code divides it among the atoms, and another division would give other shares.\nEnergy to take in a cation from Na₂O (space group 225, relaxed in r²SCAN in VASP) and TiO₂ (space group 136, relaxed in r²SCAN in VASP): −1.03 ± 0.03 eV. It includes what the fast quench leaves in the glass.\nr²SCAN's root mean square force on the melted atoms was 0.29 eV/Å before it relaxed them. The largest force left in a cell has a median of 0.10 eV/Å, and is at most 2.23.", "run_times": ["melt and quench of 2 cells with the learned potential PET-MAD, 64 runs (159 atoms): 2,550 to 6,234 s each on 4 vCPUs (AMD EPYC, Intel Xeon).", "r²SCAN relaxation in our DFT code, 128 runs (159 atoms): 99 to 938 s each on 16 vCPUs (AMD EPYC, Intel Xeon).", "HSE06 single point in our DFT code, 4 runs (159 atoms): 542 to 815 s each on 16 vCPUs (AMD EPYC, Intel Xeon)."]}